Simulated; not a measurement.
{"series": "GaN with 8 Mg on cation sites and 8 Hf on cation sites, in a cell of 48 formula units, as a film", "what_changes": "the strain", "about": "These values are gathered from the members' own records, and the series may have further members that aren't given here. A pair of members is compared in the methods that have both. The methods disagree on it if two put it in opposite orders, each by more than any stated margin, and it's otherwise too close to tell if one is within that margin. Signs are counted likewise. A percentage is null where the mean size is within the margin. Agreement between methods doesn't show that they're right.", "quantities": [{"quantity": "the wurtzite phase's gap, in eV", "methods_and_checks": ["DFT, from structures that the learned potential PET-MAD proposed. Each semilocal functional has its own relaxations, and any other method is a single point on those of r²SCAN+rVV10. A film is a bulk cell, strained from its own composition's stress-free wurtzite phase. The gap counts a defect's level. The nearest checks against measurements follow. The HSE06 gap, against AlScN, AlBN, AlYN and ZnMgO films: 12% off on 13 values (mark 10%); the changes are 39% off; 7 of 8 go the right way. This missed our marks."], "members": [{"member": "-2%", "r²SCAN+rVV10": 2.12, "r²SCAN": 2.12, "PBEsol": 1.64, "LDA": 1.82, "HSE06": 2.92}, {"member": "0%", "r²SCAN+rVV10": 2.1, "r²SCAN": 2.1, "PBEsol": 1.63, "LDA": 1.81, "HSE06": 2.9}, {"member": "2%", "r²SCAN+rVV10": 1.98, "r²SCAN": 1.99, "PBEsol": 1.53, "LDA": 1.72, "HSE06": 2.78}], "agreement": {"margin": 0.03, "all methods": {"on_each_member's_sign": {"agree": 3, "disagree": 0}, "on_each_pair's_order": {"agree": 2, "disagree": 0, "too_close_to_tell": 1}}, "r²SCAN against r²SCAN+rVV10": {"on_each_member's_sign": {"agree": 3, "disagree": 0}, "on_each_pair's_order": {"agree": 2, "disagree": 0, "too_close_to_tell": 1}, "mean_difference": 0.00333, "mean_absolute_difference_as_percent_of_the_mean_size": 0.2, "mean_absolute_difference_in_changes_between_members_as_percent_of_their_mean_size": 7.1}, "PBEsol against r²SCAN+rVV10": {"on_each_member's_sign": {"agree": 3, "disagree": 0}, "on_each_pair's_order": {"agree": 2, "disagree": 0, "too_close_to_tell": 1}, "mean_difference": -0.467, "mean_absolute_difference_as_percent_of_the_mean_size": 22.6, "mean_absolute_difference_in_changes_between_members_as_percent_of_their_mean_size": 21.4}, "LDA against r²SCAN+rVV10": {"on_each_member's_sign": {"agree": 3, "disagree": 0}, "on_each_pair's_order": {"agree": 2, "disagree": 0, "too_close_to_tell": 1}, "mean_difference": -0.283, "mean_absolute_difference_as_percent_of_the_mean_size": 13.7, "mean_absolute_difference_in_changes_between_members_as_percent_of_their_mean_size": 28.6}, "HSE06 against r²SCAN+rVV10": {"on_each_member's_sign": {"agree": 3, "disagree": 0}, "on_each_pair's_order": {"agree": 2, "disagree": 0, "too_close_to_tell": 1}, "mean_difference": 0.8, "mean_absolute_difference_as_percent_of_the_mean_size": 38.7, "mean_absolute_difference_in_changes_between_members_as_percent_of_their_mean_size": 0.0}}}, {"quantity": "the barrier to uniform reversal by the layered hexagonal structure, in meV per formula unit", "methods_and_checks": ["DFT, from structures that the learned potential PET-MAD proposed. Each semilocal functional has its own relaxations, and any other method is a single point on those of r²SCAN+rVV10. A film is a bulk cell, strained from its own composition's stress-free wurtzite phase. A barrier is its top over the starting state, so it leaves out the larger climb from any lower structure on the way. Barriers have no measured values. The nearest checks against measurements follow, for r²SCAN+rVV10. The steepest slope of a uniform reversal's energy against its polarisation, in stress-free cells, against alloy films' coercive fields: 4.0 times as large on 9 values (mark 50%). This missed our marks. In clamped AlScN it's 6 times. Films switch by nuclei and moving walls. That slope's relative changes, against those of coercive fields: the changes are 39% off; 12 of 14 go the right way. This met our marks."], "members": [{"member": "-2%", "r²SCAN+rVV10": 462.4, "r²SCAN": 455.9, "PBEsol": 438.7, "LDA": 459.6, "HSE06": 464.3}, {"member": "0%", "r²SCAN+rVV10": 344.3, "r²SCAN": 346.3, "PBEsol": 325.7, "LDA": 338.5, "HSE06": 352.9}, {"member": "2%", "r²SCAN+rVV10": 245.1, "r²SCAN": 251.9, "PBEsol": 230.3, "LDA": 237.2, "HSE06": 257.4}], "agreement": {"margin": 2.0, "all methods": {"on_each_member's_sign": {"agree": 3, "disagree": 0}, "on_each_pair's_order": {"agree": 3, "disagree": 0}}, "r²SCAN against r²SCAN+rVV10": {"on_each_member's_sign": {"agree": 3, "disagree": 0}, "on_each_pair's_order": {"agree": 3, "disagree": 0}, "mean_difference": 0.767, "mean_absolute_difference_as_percent_of_the_mean_size": 1.5, "mean_absolute_difference_in_changes_between_members_as_percent_of_their_mean_size": 6.1}, "PBEsol against r²SCAN+rVV10": {"on_each_member's_sign": {"agree": 3, "disagree": 0}, "on_each_pair's_order": {"agree": 3, "disagree": 0}, "mean_difference": -19.0, "mean_absolute_difference_as_percent_of_the_mean_size": 5.4, "mean_absolute_difference_in_changes_between_members_as_percent_of_their_mean_size": 4.1}, "LDA against r²SCAN+rVV10": {"on_each_member's_sign": {"agree": 3, "disagree": 0}, "on_each_pair's_order": {"agree": 3, "disagree": 0}, "mean_difference": -5.5, "mean_absolute_difference_as_percent_of_the_mean_size": 1.6, "mean_absolute_difference_in_changes_between_members_as_percent_of_their_mean_size": 2.3}, "HSE06 against r²SCAN+rVV10": {"on_each_member's_sign": {"agree": 3, "disagree": 0}, "on_each_pair's_order": {"agree": 3, "disagree": 0}, "mean_difference": 7.6, "mean_absolute_difference_as_percent_of_the_mean_size": 2.2, "mean_absolute_difference_in_changes_between_members_as_percent_of_their_mean_size": 4.8}}}, {"quantity": "the barrier on the lowest free path found, in meV per formula unit", "methods_and_checks": ["DFT, from structures that the learned potential PET-MAD proposed. Each semilocal functional has its own relaxations, and any other method is a single point on those of r²SCAN+rVV10. A film is a bulk cell, strained from its own composition's stress-free wurtzite phase. A barrier is its top over the starting state, so it leaves out the larger climb from any lower structure on the way. On a free path the rows of atoms needn't reverse in step, so its barrier depends on the cell's size. The main method is r²SCAN+rVV10. The other methods have only the saddle that is highest in the main one. Barriers have no measured values. The nearest checks against measurements follow, for r²SCAN+rVV10. The steepest slope of a uniform reversal's energy against its polarisation, in stress-free cells, against alloy films' coercive fields: 4.0 times as large on 9 values (mark 50%). This missed our marks. In clamped AlScN it's 6 times. Films switch by nuclei and moving walls. That slope's relative changes, against those of coercive fields: the changes are 39% off; 12 of 14 go the right way. This met our marks."], "members": [{"member": "-2%", "r²SCAN+rVV10": 87.4, "r²SCAN": 81.3, "PBEsol": 81.5, "LDA": 87.8, "HSE06": 78.1}, {"member": "0%", "r²SCAN+rVV10": 89.6, "r²SCAN": 84.6, "PBEsol": 83.3, "LDA": 89.1, "HSE06": 82.3}, {"member": "2%", "r²SCAN+rVV10": 80.6, "r²SCAN": 77.7, "PBEsol": 76.1, "LDA": 79.7, "HSE06": 76.4}], "agreement": {"margin": 2.0, "all methods": {"on_each_member's_sign": {"agree": 3, "disagree": 0}, "on_each_pair's_order": {"agree": 1, "disagree": 0, "too_close_to_tell": 2}}, "r²SCAN against r²SCAN+rVV10": {"on_each_member's_sign": {"agree": 3, "disagree": 0}, "on_each_pair's_order": {"agree": 3, "disagree": 0}, "mean_difference": -4.67, "mean_absolute_difference_as_percent_of_the_mean_size": 5.4, "mean_absolute_difference_in_changes_between_members_as_percent_of_their_mean_size": 35.6}, "PBEsol against r²SCAN+rVV10": {"on_each_member's_sign": {"agree": 3, "disagree": 0}, "on_each_pair's_order": {"agree": 2, "disagree": 0, "too_close_to_tell": 1}, "mean_difference": -5.57, "mean_absolute_difference_as_percent_of_the_mean_size": 6.5, "mean_absolute_difference_in_changes_between_members_as_percent_of_their_mean_size": 20.0}, "LDA against r²SCAN+rVV10": {"on_each_member's_sign": {"agree": 3, "disagree": 0}, "on_each_pair's_order": {"agree": 2, "disagree": 0, "too_close_to_tell": 1}, "mean_difference": -0.333, "mean_absolute_difference_as_percent_of_the_mean_size": 0.7, "mean_absolute_difference_in_changes_between_members_as_percent_of_their_mean_size": 14.4}, "HSE06 against r²SCAN+rVV10": {"on_each_member's_sign": {"agree": 3, "disagree": 0}, "on_each_pair's_order": {"agree": 2, "disagree": 0, "too_close_to_tell": 1}, "mean_difference": -6.93, "mean_absolute_difference_as_percent_of_the_mean_size": 8.1, "mean_absolute_difference_in_changes_between_members_as_percent_of_their_mean_size": 56.7}}}, {"quantity": "the polarisation that reverses by the layered hexagonal structure, in μC/cm²", "methods_and_checks": ["DFT, from structures that the learned potential PET-MAD proposed. Each semilocal functional has its own relaxations, and any other method is a single point on those of r²SCAN+rVV10. A film is a bulk cell, strained from its own composition's stress-free wurtzite phase. The nearest checks against measurements follow, for r²SCAN+rVV10. The polarisation, against the remanent one of AlScN, AlBN, AlYN, AlGdN, GaScN and ZnMgO films: 7% off on 15 values (mark 10%); the changes are 37% off; 6 of 6 go the right way. This met our marks."], "members": [{"member": "-2%", "r²SCAN+rVV10": 130.4, "r²SCAN": 129.8, "PBEsol": 130.2, "LDA": 132.8}, {"member": "0%", "r²SCAN+rVV10": 120.6, "r²SCAN": 120.5, "PBEsol": 120.5, "LDA": 122.7}, {"member": "2%", "r²SCAN+rVV10": 110.5, "r²SCAN": 110.9, "PBEsol": 110.5, "LDA": 112.1}], "agreement": {"margin": 0.3, "all methods": {"on_each_member's_sign": {"agree": 3, "disagree": 0}, "on_each_pair's_order": {"agree": 3, "disagree": 0}}, "r²SCAN against r²SCAN+rVV10": {"on_each_member's_sign": {"agree": 3, "disagree": 0}, "on_each_pair's_order": {"agree": 3, "disagree": 0}, "mean_difference": -0.1, "mean_absolute_difference_as_percent_of_the_mean_size": 0.3, "mean_absolute_difference_in_changes_between_members_as_percent_of_their_mean_size": 5.0}, "PBEsol against r²SCAN+rVV10": {"on_each_member's_sign": {"agree": 3, "disagree": 0}, "on_each_pair's_order": {"agree": 3, "disagree": 0}, "mean_difference": -0.1, "mean_absolute_difference_as_percent_of_the_mean_size": 0.1, "mean_absolute_difference_in_changes_between_members_as_percent_of_their_mean_size": 1.0}, "LDA against r²SCAN+rVV10": {"on_each_member's_sign": {"agree": 3, "disagree": 0}, "on_each_pair's_order": {"agree": 3, "disagree": 0}, "mean_difference": 2.03, "mean_absolute_difference_as_percent_of_the_mean_size": 1.7, "mean_absolute_difference_in_changes_between_members_as_percent_of_their_mean_size": 4.0}}}]}